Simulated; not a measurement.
{"series": "Ions by the loss of CO from M(CO)4(NCMe), in the gas", "what_changes": "the central atom, M", "about": "These values are gathered from the members' own records, and the series may have further members that aren't given here. A pair of members is compared in the methods that have both. The methods disagree on it if two put it in opposite orders, each by more than any stated margin, and it's otherwise too close to tell if one is within that margin. Signs are counted likewise. A percentage is null where the mean size is within the margin. Agreement between methods doesn't show that they're right.", "quantities": [{"quantity": "the threshold at 0 K of dissociative ionisation, in eV", "methods_and_checks": ["A threshold is the least energy that an electron has to bring for the parts at rest, with no barrier or resonance calculated, and a negative one means that the step gives out energy. Single points in PySCF, in a triple-zeta basis with diffuse functions (quadruple zeta for CCSD(T)), on ωB97X-D3(BJ) structures, with a shared spin–orbit shift and, unless the value is vertical, zero-point energy. A member may never have been made. Each ion has the lowest form that any start reached. Other isomers weren't searched for, and may lie lower. The check that follows covers only the members that are marked as within it. On 16 measured thresholds of dissociative ionisation (of halomethanes, three hydrides and three carbonyls), ωB97M-V is off by a mean of 0.25 eV (2.1%), which passes the limit of 3% that was set beforehand, as do its trends."], "members": [{"member": "e⁻ + Cr(CO)4(NCMe) → Cr(CO)3(NCMe)⁺ (rearranged) + CO + 2 e⁻", "note": "Cr(CO)3(NCMe)⁺ has 1 stretched or broken Cr–C bond (3.27 Å). So this value isn't comparable with an intact ion's. The methods disagree on the spin of Cr(CO)3(NCMe)⁺: the quartet is lower in r²SCAN-D4, by up to 0.06 eV. The relaxed Cr(CO)3(NCMe)⁺ is taken as the sextet in every method. ωB97M-V lies 0.80 eV outside the other functionals' range for this value, so the main value is unsure. In smaller compounds of transition metals where it did so, CCSD(T) usually lay towards the others.", "ωB97M-V": 6.69, "PBE0-D3(BJ)": 7.49, "r²SCAN-D4": 8.34, "B2GP-PLYP-D3(BJ)": 8.7}, {"member": "e⁻ + W(CO)4(NCMe) → W(CO)3(NCMe)⁺ + CO + 2 e⁻", "note": "W(CO)4(NCMe) has 1 further W–C contact at a bonding distance (2.12 Å). ωB97M-V lies 0.47 eV outside the other functionals' range for this value, so the main value is unsure. In smaller compounds of transition metals where it did so, CCSD(T) usually lay towards the others.", "ωB97M-V": 8.5, "PBE0-D3(BJ)": 8.99, "r²SCAN-D4": 9.15, "B2GP-PLYP-D3(BJ)": 8.97}, {"member": "e⁻ + Fe(CO)4(NCMe) → Fe(CO)3(NCMe)⁺ + CO + 2 e⁻", "note": "The methods disagree on the spin of Fe(CO)3(NCMe)⁺: the doublet is lower in r²SCAN-D4 and B2GP-PLYP-D3(BJ), by up to 0.28 eV. The relaxed Fe(CO)3(NCMe)⁺ is taken as the quartet in every method. ωB97M-V lies 0.61 eV outside the other functionals' range for this value, so the main value is unsure. In smaller compounds of transition metals where it did so, CCSD(T) usually lay towards the others. Its own record has more doubts.", "ωB97M-V": 6.79, "PBE0-D3(BJ)": 7.4, "r²SCAN-D4": 8.43, "B2GP-PLYP-D3(BJ)": 9.28}, {"member": "e⁻ + Ru(CO)4(NCMe) → Ru(CO)3(NCMe)⁺ + CO + 2 e⁻", "note": "ωB97M-V lies 0.45 eV outside the other functionals' range for this value, so the main value is unsure. In smaller compounds of transition metals where it did so, CCSD(T) usually lay towards the others.", "ωB97M-V": 7.3, "PBE0-D3(BJ)": 7.76, "r²SCAN-D4": 8.05, "B2GP-PLYP-D3(BJ)": 8.07}], "agreement": {"margin": 0.05, "all methods": {"on_each_member's_sign": {"agree": 4, "disagree": 0}, "on_each_pair's_order": {"agree": 2, "disagree": 4}}, "PBE0-D3(BJ) against ωB97M-V": {"on_each_member's_sign": {"agree": 4, "disagree": 0}, "on_each_pair's_order": {"agree": 5, "disagree": 1}, "mean_difference": 0.59, "mean_absolute_difference_as_percent_of_the_mean_size": 8.1, "mean_absolute_difference_in_changes_between_members_as_percent_of_their_mean_size": 19.2}, "r²SCAN-D4 against ωB97M-V": {"on_each_member's_sign": {"agree": 4, "disagree": 0}, "on_each_pair's_order": {"agree": 4, "disagree": 2}, "mean_difference": 1.17, "mean_absolute_difference_as_percent_of_the_mean_size": 16.0, "mean_absolute_difference_in_changes_between_members_as_percent_of_their_mean_size": 65.5}, "B2GP-PLYP-D3(BJ) against ωB97M-V": {"on_each_member's_sign": {"agree": 4, "disagree": 0}, "on_each_pair's_order": {"agree": 3, "disagree": 3}, "mean_difference": 1.43, "mean_absolute_difference_as_percent_of_the_mean_size": 19.6, "mean_absolute_difference_in_changes_between_members_as_percent_of_their_mean_size": 122.9}}}, {"quantity": "the threshold at 0 K of dissociative attachment, with the electron on what remains, in eV", "methods_and_checks": ["A threshold is the least energy that an electron has to bring for the parts at rest, with no barrier or resonance calculated, and a negative one means that the step gives out energy. Single points in PySCF, in a triple-zeta basis with diffuse functions (quadruple zeta for CCSD(T)), on ωB97X-D3(BJ) structures, with a shared spin–orbit shift and, unless the value is vertical, zero-point energy. A member may never have been made. Each ion has the lowest form that any start reached. Other isomers weren't searched for, and may lie lower. Thresholds of attachment aren't checked against measurements."], "members": [{"member": "e⁻ + Cr(CO)4(NCMe) → Cr(CO)3(NCMe)⁻ + CO", "note": "The methods disagree on the form of Cr(CO)3(NCMe)⁻: another is lower in ωB97M-V, by up to 0.34 eV. The double hybrid lies 0.77 eV outside the other functionals' range for this value. Either side may be wrong, as where one determinant describes a species badly. Its own record has more doubts.", "ωB97M-V": -0.31, "PBE0-D3(BJ)": -0.31, "r²SCAN-D4": -0.42, "B2GP-PLYP-D3(BJ)": 0.46}, {"member": "e⁻ + W(CO)4(NCMe) → W(CO)3(NCMe)⁻ (rearranged) + CO", "note": "W(CO)4(NCMe) has 1 further W–C contact at a bonding distance (2.12 Å). W(CO)3(NCMe)⁻ has 1 stretched or broken W–N bond (3.38 Å), 1 stretched or broken C–C bond (3.03 Å) and 1 new W–C contact at a bonding distance (2.20 Å). So this value isn't comparable with an intact ion's. That form came from a start with a ligand already split, which anions with most other ligands didn't have.", "ωB97M-V": -0.89, "PBE0-D3(BJ)": -0.47, "r²SCAN-D4": -0.5}, {"member": "e⁻ + Fe(CO)4(NCMe) → Fe(CO)3(NCMe)⁻ (rearranged) + CO", "note": "Fe(CO)3(NCMe)⁻ has 1 stretched or broken Fe–N bond (3.14 Å), 1 stretched or broken C–C bond (2.74 Å) and 2 new Fe–C contacts at a bonding distance (1.98, 2.05 Å). So this value isn't comparable with an intact ion's. That form came from a start with a ligand already split, which anions with most other ligands didn't have. ωB97M-V lies 0.32 eV outside the other functionals' range for this value, so the main value is unsure. In smaller compounds of transition metals where it did so, CCSD(T) usually lay towards the others. The double hybrid lies 0.88 eV outside the other functionals' range for this value. Either side may be wrong, as where one determinant describes a species badly. Its own record has more doubts.", "ωB97M-V": -0.98, "PBE0-D3(BJ)": -0.65, "r²SCAN-D4": -0.61, "B2GP-PLYP-D3(BJ)": 0.27}, {"member": "e⁻ + Ru(CO)4(NCMe) → Ru(CO)3(NCMe)⁻ (rearranged) + CO", "note": "Ru(CO)3(NCMe)⁻ has 1 stretched or broken Ru–N bond (3.25 Å), 1 stretched or broken C–C bond (2.86 Å) and 2 new Ru–C contacts at a bonding distance (2.09, 2.16 Å). So this value isn't comparable with an intact ion's. That form came from a start with a ligand already split, which anions with most other ligands didn't have.", "ωB97M-V": -0.93, "PBE0-D3(BJ)": -0.64, "r²SCAN-D4": -0.7, "B2GP-PLYP-D3(BJ)": -0.67}]}]}